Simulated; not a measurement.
{"pair": "Cl–Kr", "atomic_numbers": [17, 36], "series": ["Short-range repulsion between Cl and another atom", "Short-range repulsion between Kr and another atom"], "about": "The energy of two neutral atoms as they're pushed together, over that of the separate atoms in the same method. It sets how an ion scatters and slows in plasma etching, sputtering and implantation. Each value is that of the lowest electronic state found with the nuclei at rest. A real collision can be too fast to stay in that state, and can eject electrons, and in a solid the neighbours change the last few eV.", "method": "All-electron calculations in PySCF, spin-unrestricted, with scalar relativity (spin-free X2C), Gaussian nuclei, density fitting and no spin–orbit coupling. The basis is Dyall's uncontracted all-electron triple-zeta one, to which we added even-tempered diffuse functions, and d and f functions in its gaps. It has no counterpoise correction. Of the functionals, r²SCAN is the main one, and only ωB97M-V has a term for dispersion.", "search": "At each distance r²SCAN searched the spins and the numbers of filled σ, π, δ and φ orbitals, in the like double-zeta basis, with real orbitals and the symmetry C2v. It moved one electron at a time, tried the neighbouring distances' configurations and orbitals, and tried opposite spins on the two atoms. The other methods ranked up to twelve of its configurations within 2 eV of its lowest, in that basis. Its own lowest few and each of theirs were then run in the triple-zeta basis, where each method gives its lowest. They all start from r²SCAN's orbitals, so they can miss a state that it puts higher or lacks, as where Hartree–Fock would part the two spins further, or slide into another of the same symmetry. No solution's stability was tested, so one may be a saddle point, and too high. For each free atom, up to eight within 2 eV were run in every method. A d-block atom was also run from every high-spin filling of its s and d orbitals, and of their hybrids. Under about 100 eV, Hartree–Fock then made a like search of its own for the pair, and gives the lower of its two results. MP2 and CCSD(T) weren't run on that search's states.", "correlated_methods": "CCSD(T) is unrestricted MP2 in the triple-zeta basis, plus the difference between CCSD(T) and MP2 in the double-zeta one, without its highest empty orbitals. For the pair it's the lowest over the configurations that are lowest in r²SCAN, ωB97M-V or MP2. A run with an amplitude over 0.6 has broken down, and isn't counted, for the pair or for an atom. CCSD(T) also needs the same Hartree–Fock determinant in both bases. So under 100 eV it isn't given where a jump in the difference between their MP2 correlation energies suggests otherwise, as at about 0.2% of points. MP2 and CCSD(T) correlate the outer 25 of the 53 electrons, and are given only at distances where a gap still lies between those and the rest. In MP2 tests of four heavy pairs that freeze shallow shells, that raised the repulsion by up to 4% at 20 to 110 eV, and by up to 16% at a few eV.", "formulas": "ZBL, Kr–C and Molière aren't calculations of this pair. They're the general screened Coulomb formulas that simulators of sputtering and implantation use, with the last two on Firsov's screening length, as in SDTrimSP's manual (Mutzke et al., report IPP 2019-02).", "numerical_checks": "A sample of 89 pairs was searched again, about twice as widely. Atoms with open d shells are the hardest to search, and there is one such atom in 39 of those pairs, and two in 14. Of the sample's 1845 distances, the second search was over 0.05 eV lower at 5 (at worst by 0.08 eV, for Mg–La at 2.2 Å, or 4% of its energy of 2.11 eV), and the first at 4 (at worst by 0.12 eV, for Br–Zr at 2 Å, or 7.1% of its energy of -1.67 eV). At 24 test geometries of 12 pairs, a much finer grid, exact integrals on the same density, and dropping fewer nearly dependent functions each moved r²SCAN's repulsion by at most 0.004 eV, and at most 0.7%.", "lab_check": "This sort of pair hasn't been checked against measurements, which we have only for pairs of noble gases. Pairs of noble gases missed our check against 26 curves of 14 pairs, which were fitted to the scattering of fast beams between 1954 and 1974, and mostly come from one review (Leonas, Sov. Phys. Usp. 15, 266 (1973)). At the middles of those curves, from 0.4 to 78 eV, r²SCAN's closest approach is off by a mean 5.4% (the mark was 5%, the signed mean is +3.7% and the worst 13%), CCSD(T)'s by 5.4% and the ZBL formula's by 9.7%. In its changes between pairs, of a mean 0.61 Å, r²SCAN is off by 21% (the mark was a third), with the right sign in 219 of the 222 over 0.1 Å.", "free_atoms_in_r²SCAN": {"Cl": {"spin": 1, "highest_filled_level_eV": -8.44}, "Kr": {"spin": 0, "highest_filled_level_eV": -9.65}}, "energies_eV": [{"distance_Å": 0.2, "r²SCAN": 11272.4, "LDA": 11250.1, "PBE0": 11268.5, "ωB97M-V": 11274.0, "Hartree–Fock": 11289.1, "ZBL": 11037.4, "Kr–C": 10999.6, "Molière": 10674.3}, {"distance_Å": 0.25, "r²SCAN": 6906.5, "LDA": 6889.5, "PBE0": 6903.5, "ωB97M-V": 6908.0, "Hartree–Fock": 6917.5, "ZBL": 6818.5, "Kr–C": 6865.9, "Molière": 6801.5}, {"distance_Å": 0.3, "r²SCAN": 4494.8, "LDA": 4480.8, "PBE0": 4492.5, "ωB97M-V": 4496.3, "Hartree–Fock": 4503.6, "ZBL": 4457.5, "Kr–C": 4534.8, "Molière": 4627.7}, {"distance_Å": 0.35, "r²SCAN": 3095.0, "LDA": 3082.7, "PBE0": 3093.0, "ωB97M-V": 3096.3, "Hartree–Fock": 3103.2, "ZBL": 3038.9, "Kr–C": 3117.2, "Molière": 3296.3}, {"distance_Å": 0.4, "r²SCAN": 2233.3, "LDA": 2222.0, "PBE0": 2231.8, "ωB97M-V": 2234.7, "Hartree–Fock": 2242.7, "MP2": 2239.5, "CCSD(T)": 2240.3, "ZBL": 2140.9, "Kr–C": 2208.7, "Molière": 2426.0}, {"distance_Å": 0.45, "r²SCAN": 1643.3, "LDA": 1633.1, "PBE0": 1642.2, "ωB97M-V": 1644.6, "Hartree–Fock": 1653.6, "MP2": 1649.4, "CCSD(T)": 1650.3, "ZBL": 1548.7, "Kr–C": 1603.2, "Molière": 1828.6}, {"distance_Å": 0.5, "r²SCAN": 1201.3, "LDA": 1193.8, "PBE0": 1200.4, "ωB97M-V": 1202.5, "Hartree–Fock": 1207.0, "MP2": 1204.7, "CCSD(T)": 1205.2, "ZBL": 1144.9, "Kr–C": 1187.2, "Molière": 1403.0}, {"distance_Å": 0.6, "r²SCAN": 676.9, "LDA": 671.5, "PBE0": 676.6, "ωB97M-V": 678.1, "Hartree–Fock": 681.4, "MP2": 678.7, "CCSD(T)": 679.3, "ZBL": 658.7, "Kr–C": 683.3, "Molière": 857.6}, {"distance_Å": 0.7, "r²SCAN": 418.6, "LDA": 414.3, "PBE0": 418.5, "ωB97M-V": 419.9, "Hartree–Fock": 423.0, "MP2": 419.8, "CCSD(T)": 420.5, "ZBL": 399.2, "Kr–C": 413.7, "Molière": 542.5}, {"distance_Å": 0.8, "r²SCAN": 275.5, "LDA": 271.7, "PBE0": 275.4, "ωB97M-V": 276.5, "Hartree–Fock": 280.3, "MP2": 276.4, "CCSD(T)": 277.0, "ZBL": 251.4, "Kr–C": 260.3, "Molière": 351.2}, {"distance_Å": 0.9, "r²SCAN": 185.5, "LDA": 182.1, "PBE0": 185.4, "ωB97M-V": 186.3, "Hartree–Fock": 190.1, "MP2": 186.2, "CCSD(T)": 186.9, "ZBL": 163.2, "Kr–C": 168.8, "Molière": 231.2}, {"distance_Å": 1.0, "r²SCAN": 124.9, "LDA": 121.9, "PBE0": 124.7, "ωB97M-V": 125.6, "Hartree–Fock": 129.1, "MP2": 125.5, "CCSD(T)": 126.1, "ZBL": 108.5, "Kr–C": 112.0, "Molière": 154.1}, {"distance_Å": 1.1, "r²SCAN": 83.29, "LDA": 80.53, "PBE0": 83.03, "ωB97M-V": 83.81, "Hartree–Fock": 86.52, "MP2": 83.38, "CCSD(T)": 83.98, "ZBL": 73.59, "Kr–C": 75.61, "Molière": 103.8}, {"distance_Å": 1.2, "r²SCAN": 55.4, "LDA": 53.05, "PBE0": 55.17, "ωB97M-V": 55.85, "Hartree–Fock": 58.15, "MP2": 55.46, "CCSD(T)": 55.99, "ZBL": 50.83, "Kr–C": 51.78, "Molière": 70.53}, {"distance_Å": 1.3, "r²SCAN": 37.32, "LDA": 35.3, "PBE0": 37.11, "ωB97M-V": 37.69, "Hartree–Fock": 39.65, "MP2": 37.36, "CCSD(T)": 37.82, "ZBL": 35.67, "Kr–C": 35.85, "Molière": 48.24}, {"distance_Å": 1.4, "r²SCAN": 25.74, "LDA": 23.97, "PBE0": 25.54, "ωB97M-V": 26.04, "Hartree–Fock": 27.73, "MP2": 25.77, "CCSD(T)": 26.15, "ZBL": 25.4, "Kr–C": 25.05, "Molière": 33.2}, {"distance_Å": 1.5, "r²SCAN": 18.26, "LDA": 16.79, "PBE0": 18.17, "ωB97M-V": 18.72, "Hartree–Fock": 20.12, "MP2": 18.68, "CCSD(T)": 19.0, "ZBL": 18.33, "Kr–C": 17.62, "Molière": 22.96}, {"distance_Å": 1.6, "r²SCAN": 12.76, "LDA": 11.5, "PBE0": 12.7, "ωB97M-V": 13.14, "Hartree–Fock": 14.8, "MP2": 13.1, "CCSD(T)": 13.4, "ZBL": 13.4, "Kr–C": 12.47, "Molière": 15.95}, {"distance_Å": 1.8, "r²SCAN": 6.166, "LDA": 5.147, "PBE0": 6.109, "ωB97M-V": 6.42, "Hartree–Fock": 7.815, "MP2": 6.425, "CCSD(T)": 6.658, "ZBL": 7.399, "Kr–C": 6.337, "Molière": 7.788}, {"distance_Å": 2.0, "r²SCAN": 2.821, "LDA": 1.998, "PBE0": 2.795, "ωB97M-V": 3.001, "Hartree–Fock": 4.133, "MP2": 3.053, "CCSD(T)": 3.217, "ZBL": 4.247, "Kr–C": 3.266, "Molière": 3.849}, {"distance_Å": 2.2, "r²SCAN": 1.17, "LDA": 0.508, "PBE0": 1.181, "ωB97M-V": 1.319, "Hartree–Fock": 2.212, "MP2": 1.405, "CCSD(T)": 1.507, "ZBL": 2.517, "Kr–C": 1.702, "Molière": 1.922}, {"distance_Å": 2.4, "r²SCAN": 0.404, "LDA": -0.122, "PBE0": 0.441, "ωB97M-V": 0.533, "Hartree–Fock": 1.197, "MP2": 0.634, "CCSD(T)": 0.688, "ZBL": 1.53, "Kr–C": 0.895, "Molière": 0.968}, {"distance_Å": 2.6, "r²SCAN": 0.078, "LDA": -0.33, "PBE0": 0.13, "ωB97M-V": 0.184, "Hartree–Fock": 0.647, "MP2": 0.276, "CCSD(T)": 0.304, "ZBL": 0.95, "Kr–C": 0.474, "Molière": 0.49}, {"distance_Å": 2.8, "r²SCAN": -0.043, "LDA": -0.348, "PBE0": 0.013, "ωB97M-V": 0.038, "Hartree–Fock": 0.347, "MP2": 0.108, "CCSD(T)": 0.124, "ZBL": 0.599, "Kr–C": 0.253, "Molière": 0.25}], "closest_approach": {"about": "The turning point of a head-on collision with that energy in the centre-of-mass frame, by interpolating each method's energies.", "values": [{"energy_eV": 1, "distance_Å": {"r²SCAN": 2.233, "LDA": 2.114, "PBE0": 2.236, "ωB97M-V": 2.264, "Hartree–Fock": 2.459, "MP2": 2.286, "CCSD(T)": 2.305, "ZBL": 2.578, "Kr–C": 2.365, "Molière": 2.39}, "formulas'_errors_in_%_of_r²SCAN's_distance": {"ZBL": 15.5, "Kr–C": 5.9, "Molière": 7.1}, "of_the_methods_but_Hartree–Fock": {"spread_in_%_of_r²SCAN's_distance": 8.6, "against_ZBL": "all stop the atoms closer together"}}, {"energy_eV": 3, "distance_Å": {"r²SCAN": 1.985, "LDA": 1.919, "PBE0": 1.983, "ωB97M-V": 2.0, "Hartree–Fock": 2.102, "MP2": 2.005, "CCSD(T)": 2.019, "ZBL": 2.132, "Kr–C": 2.026, "Molière": 2.071}, "formulas'_errors_in_%_of_r²SCAN's_distance": {"ZBL": 7.4, "Kr–C": 2.1, "Molière": 4.4}, "of_the_methods_but_Hartree–Fock": {"spread_in_%_of_r²SCAN's_distance": 5.0, "against_ZBL": "all stop the atoms closer together"}}, {"energy_eV": 10, "distance_Å": {"r²SCAN": 1.668, "LDA": 1.636, "PBE0": 1.666, "ωB97M-V": 1.677, "Hartree–Fock": 1.723, "MP2": 1.676, "CCSD(T)": 1.684, "ZBL": 1.697, "Kr–C": 1.665, "Molière": 1.73}, "formulas'_errors_in_%_of_r²SCAN's_distance": {"ZBL": 1.7, "Kr–C": -0.2, "Molière": 3.7}, "of_the_methods_but_Hartree–Fock": {"spread_in_%_of_r²SCAN's_distance": 2.9, "against_ZBL": "all stop the atoms closer together"}}, {"energy_eV": 30, "distance_Å": {"r²SCAN": 1.358, "LDA": 1.341, "PBE0": 1.356, "ωB97M-V": 1.361, "Hartree–Fock": 1.377, "MP2": 1.358, "CCSD(T)": 1.361, "ZBL": 1.35, "Kr–C": 1.349, "Molière": 1.427}, "formulas'_errors_in_%_of_r²SCAN's_distance": {"ZBL": -0.5, "Kr–C": -0.6, "Molière": 5.1}, "of_the_methods_but_Hartree–Fock": {"spread_in_%_of_r²SCAN's_distance": 1.5, "against_ZBL": "they disagree on the sign"}}, {"energy_eV": 100, "distance_Å": {"r²SCAN": 1.055, "LDA": 1.048, "PBE0": 1.054, "ωB97M-V": 1.056, "Hartree–Fock": 1.064, "MP2": 1.056, "CCSD(T)": 1.057, "ZBL": 1.021, "Kr–C": 1.028, "Molière": 1.11}, "formulas'_errors_in_%_of_r²SCAN's_distance": {"ZBL": -3.3, "Kr–C": -2.5, "Molière": 5.2}, "of_the_methods_but_Hartree–Fock": {"spread_in_%_of_r²SCAN's_distance": 0.9, "against_ZBL": "all stop the atoms farther apart"}}, {"energy_eV": 300, "distance_Å": {"r²SCAN": 0.779, "LDA": 0.776, "PBE0": 0.779, "ωB97M-V": 0.78, "Hartree–Fock": 0.783, "MP2": 0.78, "CCSD(T)": 0.78, "ZBL": 0.761, "Kr–C": 0.769, "Molière": 0.837}, "formulas'_errors_in_%_of_r²SCAN's_distance": {"ZBL": -2.3, "Kr–C": -1.3, "Molière": 7.5}, "of_the_methods_but_Hartree–Fock": {"spread_in_%_of_r²SCAN's_distance": 0.6, "against_ZBL": "all stop the atoms farther apart"}}, {"energy_eV": 1000, "distance_Å": {"r²SCAN": 0.53, "LDA": 0.529, "PBE0": 0.53, "ωB97M-V": 0.531, "Hartree–Fock": 0.531, "MP2": 0.531, "CCSD(T)": 0.531, "ZBL": 0.523, "Kr–C": 0.53, "Molière": 0.568}, "formulas'_errors_in_%_of_r²SCAN's_distance": {"ZBL": -1.3, "Kr–C": -0.1, "Molière": 7.1}, "of_the_methods_but_Hartree–Fock": {"spread_in_%_of_r²SCAN's_distance": 0.3, "against_ZBL": "all stop the atoms farther apart"}}, {"energy_eV": 3000, "distance_Å": {"r²SCAN": 0.3545, "LDA": 0.3539, "PBE0": 0.3544, "ωB97M-V": 0.3546, "Hartree–Fock": 0.3549, "ZBL": 0.3518, "Kr–C": 0.3554, "Molière": 0.3649}, "formulas'_errors_in_%_of_r²SCAN's_distance": {"ZBL": -0.8, "Kr–C": 0.2, "Molière": 2.9}, "of_the_methods_but_Hartree–Fock": {"spread_in_%_of_r²SCAN's_distance": 0.2, "against_ZBL": "all stop the atoms farther apart"}}]}, "momentum_transfer_cross_section": {"about": "The classical scattering integral of 1 − cos θ over the impact area, at that energy in the centre-of-mass frame, by our own quadrature. A calculated curve counts only where it's positive, so the pair's attraction is left out. The nuclear stopping is the energy that the moving atom loses to one at rest, integrated over the impact area, and so is that area times half its loss in a head-on collision. It's for the elements' mean masses, and leaves out electronic stopping.", "values": [{"energy_eV": 100, "area_Å²": {"r²SCAN": 4.1, "LDA": 4.04, "PBE0": 4.09, "ωB97M-V": 4.11, "Hartree–Fock": 4.17, "MP2": 4.1, "CCSD(T)": 4.11, "ZBL": 3.89, "Kr–C": 3.95, "Molière": 4.53}, "formulas'_errors_in_%_of_r²SCAN's_area": {"ZBL": -5.0, "Kr–C": -3.7, "Molière": 10.6}, "nuclear_stopping": {"Cl on Kr": {"energy_in_the_laboratory_eV": 142, "eV_Å²": {"r²SCAN": 244.0, "ZBL": 231.0}}, "Kr on Cl": {"energy_in_the_laboratory_eV": 336, "eV_Å²": {"r²SCAN": 576.0, "ZBL": 547.0}}}}, {"energy_eV": 300, "area_Å²": {"r²SCAN": 2.39, "LDA": 2.37, "PBE0": 2.39, "ωB97M-V": 2.4, "Hartree–Fock": 2.42, "MP2": 2.4, "CCSD(T)": 2.4, "ZBL": 2.24, "Kr–C": 2.28, "Molière": 2.7}, "formulas'_errors_in_%_of_r²SCAN's_area": {"ZBL": -6.6, "Kr–C": -4.7, "Molière": 12.7}, "nuclear_stopping": {"Cl on Kr": {"energy_in_the_laboratory_eV": 427, "eV_Å²": {"r²SCAN": 427.0, "ZBL": 399.0}}, "Kr on Cl": {"energy_in_the_laboratory_eV": 1009, "eV_Å²": {"r²SCAN": 1010.0, "ZBL": 943.0}}}}, {"energy_eV": 1000, "area_Å²": {"r²SCAN": 1.14, "LDA": 1.13, "PBE0": 1.14, "ωB97M-V": 1.14, "Hartree–Fock": 1.14, "MP2": 1.14, "CCSD(T)": 1.14, "ZBL": 1.11, "Kr–C": 1.13, "Molière": 1.33}, "formulas'_errors_in_%_of_r²SCAN's_area": {"ZBL": -2.7, "Kr–C": -0.4, "Molière": 17.0}, "nuclear_stopping": {"Cl on Kr": {"energy_in_the_laboratory_eV": 1423, "eV_Å²": {"r²SCAN": 677.0, "ZBL": 658.0}}, "Kr on Cl": {"energy_in_the_laboratory_eV": 3364, "eV_Å²": {"r²SCAN": 1600.0, "ZBL": 1560.0}}}}, {"energy_eV": 3000, "area_Å²": {"r²SCAN": 0.543, "LDA": 0.541, "PBE0": 0.543, "ωB97M-V": 0.544, "Hartree–Fock": 0.545, "ZBL": 0.527, "Kr–C": 0.539, "Molière": 0.596}, "formulas'_errors_in_%_of_r²SCAN's_area": {"ZBL": -3.1, "Kr–C": -0.7, "Molière": 9.7}, "nuclear_stopping": {"Cl on Kr": {"energy_in_the_laboratory_eV": 4269, "eV_Å²": {"r²SCAN": 969.0, "ZBL": 939.0}}, "Kr on Cl": {"energy_in_the_laboratory_eV": 10092, "eV_Å²": {"r²SCAN": 2290.0, "ZBL": 2220.0}}}}]}, "electronic_states": {"about": "In r²SCAN. The screening is the energy as a share of the bare nuclei's repulsion. The spin is the excess of electrons with one spin over those with the other, or 2S. Where S² is well over S(S + 1), the determinant mixes several spin states, and its spin needn't be the true ground state's. Other methods' spins are given where their lowest configuration's differs. A dipole is positive if the second atom's end is. The next configuration's energy is over the lowest's, and is given only where one that was run lies within 1 eV. It has to differ in its numbers of σ, π, δ or φ electrons, or of doubly filled orbitals.", "values": [{"distance_Å": 0.2, "screening": 0.256, "electrons": "21 σ, 24 π, 8 δ", "spin": 1, "S²": 0.75, "highest_filled_level_eV": -4.99, "dipole_D": -1.33, "next_configuration_eV": 0.98, "starts_tried": 6}, {"distance_Å": 0.25, "screening": 0.196, "electrons": "22 σ, 24 π, 7 δ", "spin": 1, "S²": 0.75, "highest_filled_level_eV": -5.54, "dipole_D": -1.38, "next_configuration_eV": 0.37, "starts_tried": 8}, {"distance_Å": 0.3, "screening": 0.153, "electrons": "22 σ, 24 π, 7 δ", "spin": 1, "S²": 0.75, "highest_filled_level_eV": -5.86, "dipole_D": -2.53, "starts_tried": 8}, {"distance_Å": 0.35, "screening": 0.123, "electrons": "22 σ, 24 π, 7 δ", "spin": 1, "S²": 0.75, "highest_filled_level_eV": -5.44, "dipole_D": -2.74, "next_configuration_eV": 0.58, "starts_tried": 8}, {"distance_Å": 0.4, "screening": 0.101, "electrons": "22 σ, 23 π, 8 δ", "spin": 1, "S²": 0.75, "highest_filled_level_eV": -4.44, "dipole_D": -1.15, "next_configuration_eV": 0.51, "starts_tried": 9}, {"distance_Å": 0.45, "screening": 0.0839, "electrons": "22 σ, 23 π, 8 δ", "spin": 1, "S²": 0.76, "highest_filled_level_eV": -3.6, "dipole_D": -1.57, "next_configuration_eV": 0.56, "starts_tried": 18}, {"distance_Å": 0.5, "screening": 0.0682, "electrons": "24 σ, 22 π, 7 δ", "spin": 3, "S²": 3.76, "highest_filled_level_eV": -4.26, "dipole_D": 1.11, "next_configuration_eV": 0.99, "starts_tried": 18}, {"distance_Å": 0.6, "screening": 0.0461, "electrons": "24 σ, 22 π, 7 δ", "spin": 3, "S²": 3.76, "highest_filled_level_eV": -3.49, "dipole_D": 1.42, "next_configuration_eV": 0.73, "starts_tried": 18}, {"distance_Å": 0.7, "screening": 0.0333, "electrons": "24 σ, 23 π, 6 δ", "spin": 3, "S²": 3.76, "highest_filled_level_eV": -3.33, "dipole_D": 1.14, "next_configuration_eV": 0.43, "starts_tried": 17}, {"distance_Å": 0.8, "screening": 0.025, "electrons": "24 σ, 24 π, 5 δ", "spin": 1, "S²": 0.75, "highest_filled_level_eV": -3.97, "dipole_D": 0.79, "next_configuration_eV": 0.53, "starts_tried": 15}, {"distance_Å": 0.9, "screening": 0.0189, "electrons": "24 σ, 24 π, 5 δ", "spin": 1, "S²": 0.75, "highest_filled_level_eV": -2.52, "dipole_D": 0.59, "starts_tried": 12}, {"distance_Å": 1.0, "screening": 0.0142, "electrons": "24 σ, 24 π, 5 δ", "spin": 1, "S²": 0.75, "highest_filled_level_eV": -1.47, "dipole_D": 0.47, "next_configuration_eV": 0.54, "starts_tried": 8}, {"distance_Å": 1.1, "screening": 0.0104, "electrons": "25 σ, 24 π, 4 δ", "spin": 1, "S²": 0.75, "highest_filled_level_eV": -2.14, "dipole_D": 0.12, "next_configuration_eV": 0.46, "starts_tried": 8}, {"distance_Å": 1.2, "screening": 0.00754, "electrons": "25 σ, 24 π, 4 δ", "spin": 1, "S²": 0.75, "highest_filled_level_eV": -2.09, "dipole_D": 0.31, "next_configuration_eV": 0.86, "starts_tried": 8}, {"distance_Å": 1.3, "screening": 0.00551, "electrons": "25 σ, 24 π, 4 δ", "spin": 1, "S²": 0.75, "highest_filled_level_eV": -2.03, "dipole_D": 0.49, "next_configuration_eV": 1.0, "starts_tried": 8}, {"distance_Å": 1.4, "screening": 0.00409, "electrons": "25 σ, 24 π, 4 δ", "spin": 1, "S²": 0.75, "highest_filled_level_eV": -1.96, "dipole_D": 0.67, "starts_tried": 8}, {"distance_Å": 1.5, "screening": 0.00311, "electrons": "25 σ, 24 π, 4 δ", "spin": 1, "S²": 0.75, "highest_filled_level_eV": -1.71, "dipole_D": -1.18, "starts_tried": 8}, {"distance_Å": 1.6, "screening": 0.00232, "electrons": "25 σ, 24 π, 4 δ", "spin": 1, "S²": 0.75, "highest_filled_level_eV": -2.06, "dipole_D": -0.24, "starts_tried": 6}, {"distance_Å": 1.8, "screening": 0.00126, "electrons": "25 σ, 24 π, 4 δ", "spin": 1, "S²": 0.75, "highest_filled_level_eV": -3.39, "dipole_D": 1.27, "starts_tried": 5}, {"distance_Å": 2.0, "screening": 0.00064, "electrons": "25 σ, 24 π, 4 δ", "spin": 1, "S²": 0.75, "highest_filled_level_eV": -4.99, "dipole_D": 1.91, "starts_tried": 5}, {"distance_Å": 2.2, "screening": 0.000292, "electrons": "25 σ, 24 π, 4 δ", "spin": 1, "S²": 0.75, "highest_filled_level_eV": -6.36, "dipole_D": 2.07, "starts_tried": 6}, {"distance_Å": 2.4, "screening": 0.00011, "electrons": "25 σ, 24 π, 4 δ", "spin": 1, "S²": 0.75, "highest_filled_level_eV": -7.43, "dipole_D": 1.95, "starts_tried": 6}, {"distance_Å": 2.6, "screening": 2.29e-05, "electrons": "25 σ, 24 π, 4 δ", "spin": 1, "S²": 0.75, "highest_filled_level_eV": -7.79, "dipole_D": 1.67, "next_configuration_eV": 0.96, "starts_tried": 6}, {"distance_Å": 2.8, "screening": -1.36e-05, "electrons": "25 σ, 24 π, 4 δ", "spin": 1, "S²": 0.76, "highest_filled_level_eV": -7.94, "dipole_D": 1.35, "next_configuration_eV": 0.58, "starts_tried": 6}]}, "convergence_with_the_basis": [{"distance_Å": 0.35, "r²SCAN_eV": {"double_zeta": 3122.0, "triple_zeta": 3095.0, "quadruple_zeta": 3092.6}, "triple_over_quadruple_in_%": 0.1}, {"distance_Å": 0.8, "r²SCAN_eV": {"double_zeta": 277.8, "triple_zeta": 275.5, "quadruple_zeta": 275.0}, "triple_over_quadruple_in_%": 0.2}, {"distance_Å": 1.4, "r²SCAN_eV": {"double_zeta": 26.16, "triple_zeta": 25.74, "quadruple_zeta": 25.62}, "triple_over_quadruple_in_%": 0.5}, {"distance_Å": 2.0, "r²SCAN_eV": {"double_zeta": 2.864, "triple_zeta": 2.821, "quadruple_zeta": 2.796}, "triple_over_quadruple_in_%": 0.9}], "against_VASP": {"about": "How close VASP's PAW files can come. These are other runs than those above: r²SCAN without spin and with Fermi smearing of 0.3 eV, for the pair and its atoms, so that both codes treat spin and occupations alike. The values are free energies. VASP had its PBE-made files, a cubic box of 11 Å and the stated cutoff. Its error is against PySCF with all electrons, and includes those of its frozen cores, its overlapping spheres, its cutoff and its box, and that of PySCF's basis. The box's reached 3.5% in tests with Cs, at 3 eV. VASP's error is given as a percentage only where the all-electron repulsion is over 3 eV. A null is a run that didn't converge or finish, as VASP's may not where its spheres overlap far.", "values": [{"distance_Å": 0.8, "all_electrons_eV": 275.5, "VASP_eV": {"Cl and Kr at 400 eV": 287.8, "Cl_h and Kr_GW at 900 eV": 284.3}, "error_in_%": {"Cl and Kr at 400 eV": 4.5, "Cl_h and Kr_GW at 900 eV": 3.2}}, {"distance_Å": 0.9, "all_electrons_eV": 185.5, "VASP_eV": {"Cl and Kr at 400 eV": 194.1, "Cl_h and Kr_GW at 900 eV": 194.1}, "error_in_%": {"Cl and Kr at 400 eV": 4.6, "Cl_h and Kr_GW at 900 eV": 4.6}}, {"distance_Å": 1.0, "all_electrons_eV": 124.8, "VASP_eV": {"Cl and Kr at 400 eV": 128.2, "Cl_h and Kr_GW at 900 eV": 129.6}, "error_in_%": {"Cl and Kr at 400 eV": 2.7, "Cl_h and Kr_GW at 900 eV": 3.9}}, {"distance_Å": 1.1, "all_electrons_eV": 83.21, "VASP_eV": {"Cl and Kr at 400 eV": 83.97, "Cl_h and Kr_GW at 900 eV": 84.87}, "error_in_%": {"Cl and Kr at 400 eV": 0.9, "Cl_h and Kr_GW at 900 eV": 2.0}}, {"distance_Å": 1.2, "all_electrons_eV": 55.44, "VASP_eV": {"Cl and Kr at 400 eV": 55.31, "Cl_h and Kr_GW at 900 eV": 55.44}, "error_in_%": {"Cl and Kr at 400 eV": -0.2, "Cl_h and Kr_GW at 900 eV": 0.0}}, {"distance_Å": 1.3, "all_electrons_eV": 37.38, "VASP_eV": {"Cl and Kr at 400 eV": 37.09, "Cl_h and Kr_GW at 900 eV": 36.86}, "error_in_%": {"Cl and Kr at 400 eV": -0.8, "Cl_h and Kr_GW at 900 eV": -1.4}}, {"distance_Å": 1.4, "all_electrons_eV": 25.78, "VASP_eV": {"Cl and Kr at 400 eV": 25.53, "Cl_h and Kr_GW at 900 eV": 25.26}, "error_in_%": {"Cl and Kr at 400 eV": -1.0, "Cl_h and Kr_GW at 900 eV": -2.0}}, {"distance_Å": 1.5, "all_electrons_eV": 18.21, "VASP_eV": {"Cl and Kr at 400 eV": 18.08, "Cl_h and Kr_GW at 900 eV": 17.86}, "error_in_%": {"Cl and Kr at 400 eV": -0.7, "Cl_h and Kr_GW at 900 eV": -1.9}}, {"distance_Å": 1.6, "all_electrons_eV": 12.87, "VASP_eV": {"Cl and Kr at 400 eV": 12.89, "Cl_h and Kr_GW at 900 eV": 12.72}, "error_in_%": {"Cl and Kr at 400 eV": 0.2, "Cl_h and Kr_GW at 900 eV": -1.1}}, {"distance_Å": 1.8, "all_electrons_eV": 6.313, "VASP_eV": {"Cl and Kr at 400 eV": 6.363, "Cl_h and Kr_GW at 900 eV": 6.277}, "error_in_%": {"Cl and Kr at 400 eV": 0.8, "Cl_h and Kr_GW at 900 eV": -0.6}}, {"distance_Å": 2.0, "all_electrons_eV": 2.995, "VASP_eV": {"Cl and Kr at 400 eV": 3.014, "Cl_h and Kr_GW at 900 eV": 2.971}}, {"distance_Å": 2.2, "all_electrons_eV": 1.376, "VASP_eV": {"Cl and Kr at 400 eV": 1.382, "Cl_h and Kr_GW at 900 eV": 1.359}}]}, "run_times": ["a free atom's levels in PySCF, in r²SCAN and then Hartree–Fock, to choose its frozen core, 2 runs (1 atoms): 2 to 3 s each on 16 vCPUs (AMD EPYC, Intel Xeon).", "all-electron runs of a free atom in PySCF: a search of its configurations in r²SCAN, and then LDA, PBE0, ωB97M-V, Hartree–Fock, MP2 and CCSD(T), 2 runs (1 atoms): 6 to 10 s each on 16 vCPUs (AMD EPYC).", "all-electron runs of the pair at each distance in PySCF: a search of its configurations in r²SCAN, and then LDA, PBE0, ωB97M-V, Hartree–Fock, MP2 and CCSD(T) (2 atoms): 635 s on 32 vCPUs (AMD EPYC).", "a search of the pair's configurations, in all-electron Hartree–Fock in PySCF (2 atoms): 298 s on 16 vCPUs (AMD EPYC).", "all-electron r²SCAN single points without spin in PySCF, of the pair and its atoms (2 atoms): 53 s on 16 vCPUs (AMD EPYC)."]}